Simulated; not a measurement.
{"formula": "Ag5SbS4", "space_group": "Cmc2_1", "property": "relaxed structure and ground state", "method": {"name": "r²SCAN", "program": "dft", "spin_orbit_shift_from": {"band gap": "r²SCAN+SOC", "formation energy": "r²SCAN+SOC"}, "in_general": "The crystal is relaxed with density functional theory in a plane-wave PAW code, using r²SCAN, a meta-GGA functional, with spin. DFT starts from a learned potential's guess (PET-MAD or PET-OMat) where that lies near the starting structure, and from the starting structure too where the guess goes far. A few collinear magnetic orders are tried wherever a moment survives, and the relaxation keeps the starting symmetry unless such an order lowers it. All this is at 0 K, for perfectly ordered crystals, without zero-point energy, spin–orbit coupling, a Hubbard U or long-range dispersion forces."}, "values": {"volume_Å3_per_atom": 21.25, "density_g_per_cm3": 6.17, "formation_energy_eV_per_atom": -0.182, "cohesive_energy_eV_per_atom": 3.05, "band_gap_eV": 1.01, "least_direct_gap_eV": 1.01, "formation_energy_with_spin_orbit_eV_per_atom": -0.178, "band_gap_with_spin_orbit_eV": 0.98, "magnetic_order": "none"}, "structure": {"cell": {"a": 7.79, "b": 12.387, "c": 8.811}, "sites": [["Ag", "4a", 0, 0.1426, 0], ["Ag", "8b", 0.1927, 0.0592, 0.3485], ["Ag", "8b", 0.1845, 0.3776, 0.161], ["Sb", "4a", 0, 0.3267, 0.5645], ["S", "4a", 0, 0.0254, 0.6522], ["S", "4a", 0, 0.4843, 0.9713], ["S", "8b", 0.2318, 0.2659, 0.3974]], "relaxed_in": "r²SCAN", "starting_structure": "a measured one from the Crystallography Open Database", "before_relaxation": {"space_group": "Cmc2_1", "cell": {"a": 7.833, "b": 12.458, "c": 8.527}, "sites": [["Ag", "4a", 0, 0.1451, 0], ["Ag", "8b", 0.1861, 0.0648, 0.3393], ["Ag", "8b", 0.1856, 0.3769, 0.1554], ["Sb", "4a", 0, 0.3309, 0.5687], ["S", "4a", 0, 0.0276, 0.6461], ["S", "4a", 0, 0.4858, 0.964], ["S", "8b", 0.2294, 0.267, 0.4008]]}}, "measured": ["Measured at an unlisted temperature: a = 7.833 Å, b = 12.458 Å and c = 8.527 Å (Leitl et al., Mineralogical Magazine, 2009; COD 9013429). The relaxed volume is 2.2% larger. In the measured cell, the relaxed fractional coordinates put every atom within 0.11 Å of its measured place."], "notes_on_the_results": {"notes": ["Relaxed Ag₅SbS₄: space group Cmc2_1, 20 atoms in the primitive cell, 21.25 Å³ per atom, 6.17 g/cm³", "Neighbours: Ag1 has 4 S (1 at 2.48, 2 at 2.54 and 1 at 3.39 Å) and 2 Ag at 3.21 Å [AgS₃ trigonal plane]. Ag2 has 4 S (3 at 2.52 to 2.68 and 1 at 3.10 Å) and 4 Ag at 2.95 to 3.21 Å [1 more S at 3.71 Å]. Ag3 has 4 S at 2.53 to 3.00 Å and 3 Ag (1 at 2.87, 1 at 2.95 and 1 at 3.02 Å) [AgS₄, with angles of 86 to 154°; 1 more S at 3.53 Å]. Sb has 3 S (2 at 2.45 and 1 at 2.48 Å) [SbS₃ trigonal pyramid]. S1 has 8 Ag (5 at 2.48 to 2.74 and 3 at 3.10 to 3.39 Å). S2 has 1 Sb at 2.48 Å and 4 Ag (2 at 2.57 and 2 at 2.68 Å). S3 has 1 Sb at 2.45 Å and 4 Ag (3 at 2.53 to 2.61 and 1 at 3.00 Å). The shortest Ag–Sb distance is 3.63 Å.", "Formation energy: −0.182 eV per atom, from fcc Ag (space group Fm-3m), rhombohedral Sb (space group R-3m) and orthorhombic S₈ (space group Fddd).", "Magnetism: no moments survive from a start with parallel spins.", "Band gap (r²SCAN): 1.01 eV, direct, at Γ.", "Band gap in r²SCAN, with spin–orbit coupling: 0.98 eV, against 1.01 eV without it. With it the least direct gap is 1.00 eV.", "In r²SCAN the coupling raises the formation energy by 0.004 eV per atom, to −0.178."]}, "run_times": {"this_calculation": ["r²SCAN single point, 3 runs (20 atoms): from 13 s (16 k-points) to 47 s (96 k-points) on 4 vCPUs (AMD EPYC), summing to 89 s.", "r²SCAN relaxation (20 atoms, 3×3×3 k-mesh, 7 steps): 16 s on 16 vCPUs (AMD EPYC).", "r²SCAN single point with band energies (20 atoms, 36 k-points, bands at 54 k-points): 20 s on 16 vCPUs (AMD EPYC).", "r²SCAN single point with band energies (20 atoms, 36 k-points, bands at 11 k-points): 36 s on 4 vCPUs (AMD EPYC).", "r²SCAN+SOC single point with band energies (20 atoms, 16 k-points, bands at 13 k-points): 36 s on 16 vCPUs (AMD EPYC).", "Together these used 28 vCPU-minutes."]}}